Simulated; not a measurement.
{"formula": "PdSb2", "space_group": "Pa-3", "property": "optical response and colour of a metal", "method": {"name": "r²SCAN", "program": "dft", "known_error": "In our tests on 21 metals, its reflectance near 633 nm missed the measured one by 4 percentage points in the median, but by 19 to 28 in copper, TiN and AuAl₂, and in an earlier test by 38 in VN."}, "notes": ["The spectrum is that of independent particles, without local fields or spin–orbit coupling. The free electrons' damping isn't calculated, but taken as 0.1 eV. The transitions between bands are smeared by 0.1 eV, and their lifetimes, which would smooth peaks and dips, are left out.", "A reflectance is a flat surface's at normal incidence, and the colour is that of its mirror reflection in daylight. They and ε are means over polarisations. The film is free-standing and has that mean ε, and the sunlight is AM1.5G. The sphere is far smaller than the wavelength, and a value for a range is a mean over photon energy.", "The lowest plasmon is taken as the first energy at which ε₁ rises through zero with an ε₂ under 2, or under 5 if that zero is sharp. The strongest peak of energy loss can lie far higher. Over 8 eV ε₁ often grazes zero, so the plasmon can be many eV wide, and another zero could have counted. Its energy hasn't been tested against measurement."], "values": {"unscreened_plasma_energy_of_free_electrons_eV": 2.92, "lowest_plasmon_eV": 16.43, "interband_onset_eV": null, "reflectance_percent": {"450 nm": 64, "550 nm": 63, "633 nm": 64, "650 nm": 63}, "permittivity_at_633_nm": {"ε1": -0.1, "ε2": 39}, "interband_ε2": {"0.5 eV": 30, "0.75 eV": 37, "1 eV": 28, "1.25 eV": 54, "1.5 eV": 42, "2 eV": 38, "3 eV": 19, "5 eV": 5.7}, "plasmonic_quality_−ε1/ε2_at_633_nm": 0.0, "colour_CIELAB": {"L*": 84, "a*": 1, "b*": 0, "C*": 1}, "sunlight_absorbed_by_an_opaque_piece_percent": 38, "daylight_through_a_10_nm_film_percent": 13, "absorption_of_a_small_sphere_in_water_um2_per_um3": {"400 to 700 nm": 9.4, "700 to 1350 nm": 2.7}, "mean_interband_ε2_from_800_to_2500_nm": 39}, "structure": {"cell": {"a": 6.525}, "sites": [["Pd", "4a", 0, 0, 0], ["Sb", "8c", 0.3741, 0.3741, 0.3741]], "relaxed_in": "r²SCAN", "starting_structure": "a measured one from the Crystallography Open Database"}, "ground_state": {"method": "r²SCAN", "program": "dft", "energy_above_hull_meV_per_atom": 0, "magnetic_order": "none"}, "notes_on_the_results": {"notes": ["The mean ε₁ first rises through zero at 0.40 eV, but with an ε₂ of 37 that is too damped to count as a plasmon. The lowest zero that is sharp, or has little loss, is the plasmon at 16.43 eV.", "Up to 8 eV, the mean ε₂ of the transitions between bands has local peaks of 41 at 0.7 eV, 53 at 1.3 eV and 5.3 at 5.8 eV. It is already over 1 at 0.3 eV, the lowest energy that is looked at, so no onset is given. A clear window, in which it stays under 1 just above the plasmon, is looked for only where the plasmon lies under 5 eV.", "The absorption of a small sphere of it in water has no strong, clear peak between 0.5 and 5 eV, but rises to 92 μm² per μm³ by 5 eV. The sphere's plasmon needs ε₁ near −3.5 and a small ε₂."]}, "run_times": {"this_property": ["r²SCAN single point with independent-particle optics (12 atoms, 250 k-points, 98 empty bands): 17 min on 4 vCPUs (AMD EPYC)."]}}